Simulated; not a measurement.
{"formula": "C16H14CdN2O6", "space_group": "C2/c", "property": "relaxed structure and formation energy", "method": {"name": "r²SCAN+rVV10", "program": "dft", "known_error": "On molecular and organic crystals with hydrogen in our tests, none with a Hubbard U, it put 14 formation energies 0.1 eV per atom below their measured enthalpies, and made volumes 5% too small, on average. Its competing phases and elements may have used any of our builds. Put on one zero, their energies agreed within 0.13 meV per atom in nine of ten, but about one magnetic run in fifty ended in another state."}, "notes": ["The hull is built from a list of measured and predicted phases of these elements, in the same method. Most of those were relaxed by a learned potential and then loosely by DFT, which in a few left the potential's cell as it was.", "The formation energy leaves out zero-point energy, which matters with so much hydrogen.", "An organic compound can lie far above the hull and still keep, since its bonds change only over high barriers.", "The groups are judged by their atoms' distances, and leave out bonds to metals.", "A label such as H1 counts that element's sites, in the structure's order.", "The formation energy is relative to N₂ molecules, H₂ molecules, hcp Cd, graphite and O₂ molecules.", "Our list of phases has no other structure of this formula, so none was compared.", "The gap in r²SCAN+rVV10 is typically 20 to 30% too narrow, by our tests."], "structure": {"cell": {"a": 11.183, "b": 13.078, "c": 11.037, "beta": 114.1}, "sites": [["N", "8f", 0.0561, 0.2102, 0.3862], ["H", "8f", 0.0601, 0.4403, 0.8718], ["H", "8f", 0.1265, 0.1358, 0.5656], ["H", "8f", 0.1519, 0.4628, 0.5841], ["H", "8f", 0.1423, 0.0387, 0.085], ["H", "8f", 0.1614, 0.2096, 0.0643], ["H", "8f", 0.1919, 0.2942, 0.7007], ["H", "8f", 0.2002, 0.0246, 0.7231], ["Cd", "4e", 0, 0.0645, 0.25], ["C", "8f", 0.0327, 0.4884, 0.3171], ["C", "8f", 0.031, 0.3003, 0.3214], ["C", "8f", 0.064, 0.3948, 0.3896], ["C", "8f", 0.1105, 0.2099, 0.5178], ["C", "8f", 0.1243, 0.3919, 0.5288], ["C", "8f", 0.1462, 0.2993, 0.5936], ["C", "8f", 0.187, 0.1238, 0.9036], ["C", "8f", 0.2106, 0.2111, 0.9977], ["O", "8f", 0.1165, 0.0508, 0.9168], ["O", "8f", 0.1665, 0.0427, 0.1811], ["O", "8f", 0.2363, 0.1259, 0.8203]], "relaxed_in": "r²SCAN+rVV10", "before_relaxation": {"source": "a measured one from the Crystallography Open Database", "space_group": "C2/c", "cell": {"a": 11.76, "b": 13.06, "c": 11.243, "beta": 114.92}, "sites": [["N", "8f", 0.0576, 0.2063, 0.3843], ["H", "8f", 0.053, 0.453, 0.8599], ["H", "8f", 0.1301, 0.1445, 0.5588], ["H", "8f", 0.1465, 0.4486, 0.5743], ["H", "8f", 0.1488, 0.0413, 0.0988], ["H", "8f", 0.1665, 0.2171, 0.0473], ["H", "8f", 0.1852, 0.2934, 0.6803], ["H", "8f", 0.1872, 0.0197, 0.7156], ["Cd", "4e", 0, 0.0595, 0.25], ["C", "8f", 0.0307, 0.4849, 0.3155], ["C", "8f", 0.0316, 0.2972, 0.3211], ["C", "8f", 0.0626, 0.3914, 0.3882], ["C", "8f", 0.1131, 0.2069, 0.515], ["C", "8f", 0.1231, 0.3881, 0.5264], ["C", "8f", 0.1469, 0.2964, 0.5891], ["C", "8f", 0.1841, 0.1248, 0.9024], ["C", "8f", 0.2098, 0.2135, 0.9947], ["O", "8f", 0.1138, 0.0545, 0.9143], ["O", "8f", 0.158, 0.0444, 0.1801], ["O", "8f", 0.233, 0.1236, 0.8236]]}}, "values": {"formation_energy_eV_per_atom": -0.379, "energy_above_hull_meV_per_atom": 163, "cohesive_energy_eV_per_atom": 5.1, "band_gap_eV": 2.99, "gap_is_direct": false, "least_direct_gap_eV": 3.05, "density_g_per_cm3": 2.0, "volume_Å3_per_atom": 9.44, "magnetic_order": "none", "covalent_groups_of_non_metals_per_formula_unit": {"C12H8N2": 1, "H2O": 2, "C4H2O4": 1}, "dimensions_of_bonding": 1, "is_polar": false, "nearest_neighbours_Å": {"H–O": 0.98, "H–C": 1.08, "C–O": 1.25, "C–C": 1.33, "N–C": 1.33, "Cd–O": 2.3}, "neighbours": {"N": "2 C at 1.33 and 1.35 Å (119° apart) and 1 Cd at 2.35 Å", "H1, H2, H3, H5 and H6": "1 C at 1.08 Å", "H4": "1 O at 0.98 Å, facing 1 O at 1.77 Å (O–H···O 170°)", "H7": "1 O at 0.99 Å, facing 1 O at 1.65 Å (O–H···O 164°)", "Cd": "4 O (2 at 2.30 and 2 at 2.32 Å) and 2 N at 2.35 Å [CdO₄N₂ octahedron, angles 72 to 106°]", "C1, C5, C6 and C8": "1 H at 1.08 Å and 2 C at 1.33 to 1.49 Å (C–C–C 119 to 122°)", "C2": "1 N at 1.35 Å and 2 C at 1.41 and 1.44 Å", "C3": "3 C (1 at 1.40, 1 at 1.41 and 1 at 1.43 Å)", "C4": "1 H at 1.08 Å, 1 N at 1.33 Å and 1 C at 1.40 Å (N–C–C 123°)", "C7": "2 O at 1.25 and 1.28 Å (125° apart) and 1 C at 1.49 Å", "O1": "1 C at 1.28 Å and 1 Cd at 2.32 Å (C–O–Cd 124°)", "O2": "2 H at 0.98 and 0.99 Å (110° apart) and 1 Cd at 2.30 Å", "O3": "1 C at 1.25 Å"}, "lowest_mixture_of_other_formulas": [{"formula": "C", "share_of_atoms": 0.397}, {"formula": "(NH4)2CO3·H2O", "space_group": "Pnma", "share_of_atoms": 0.218, "formation_energy_eV_per_atom": -0.855, "structure_is_from": "OQMD"}, {"formula": "NH3·H2O", "space_group": "Pbca", "share_of_atoms": 0.179, "formation_energy_eV_per_atom": -0.675}, {"formula": "Cd(OH)2", "space_group": "Cm", "share_of_atoms": 0.128, "formation_energy_eV_per_atom": -1.19, "structure_is_from": "the Materials Project"}, {"formula": "H2O", "space_group": "R-3", "share_of_atoms": 0.077, "formation_energy_eV_per_atom": -1.067, "structure_is_from": "the Materials Project"}], "energy_above_that_mixture_meV_per_atom": 163}, "measured": ["Measured at an unlisted temperature: a = 11.760 Å, b = 13.060 Å, c = 11.243 Å and β = 114.92° (Sun et al., Acta Crystallographica E, 2005; COD 2207405). The relaxed volume is 5.9% smaller. In the measured cell, the relaxed fractional coordinates put every atom but H within 0.10 Å of its measured place, and every H within 0.25 Å. A measured place of H is often rough, above all where it was found with X-rays, which hardly see H and put it too near the atom that it is bonded to."], "notes_on_the_results": {"notes": ["DFT reaches this structure both by itself and after a learned potential has taken the relaxation's first steps. No distortion of lower symmetry was looked for, except any that an order of spins or orbitals brings, so the crystal may be unstable against one.", "Its volume ends 6% smaller than in the measured structure from which it began. The calculation leaves out thermal and zero-point expansion.", "The strongest bonds, judged by their lengths, form chains, and the shortest contact between those is H–O at 1.77 Å. Between atoms other than H it is O–O at 2.74 Å.", "No moments survive from a start with parallel spins.", "The band gap is indirect, from Γ to a point near k = (0.39, 0, −0.65). The least direct gap lies at Γ. Here k is in the reciprocal axes of the conventional cell."]}, "run_times": {"relaxation_and_ground_state": ["The learned potential PET-MAD, first guess at the structure, which DFT may not use (78 atoms): 57 s on 4 vCPUs (AMD EPYC).", "r²SCAN+rVV10 single point, 2 runs (78 atoms, spin-polarised): 14 s (16 k-points) and 18 s (12 k-points) on 16 vCPUs (AMD EPYC).", "r²SCAN+rVV10 relaxation, 4 runs (78 atoms): from 13 s (16 k-points, 2 steps) to 25 s (63 k-points, 2 steps) on 16 vCPUs (AMD EPYC), summing to 85 s.", "r²SCAN+rVV10 single point with band energies, 2 runs (78 atoms, 16 k-points): 15 s (bands at 16 k-points) and 26 s (bands at 53 k-points) on 16 vCPUs (AMD EPYC).", "Together these used 46 vCPU-minutes."]}}